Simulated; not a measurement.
{"formula": "La2NiPtSi4", "space_group": "Amm2", "property": "optical response and colour of a metal", "method": {"name": "r²SCAN", "program": "dft", "known_error": "In our tests on 21 metals, its reflectance near 633 nm missed the measured one by 4 percentage points in the median, but by 19 to 28 in copper, TiN and AuAl₂, and in an earlier test by 38 in VN."}, "notes": ["The spectrum is that of independent particles, without local fields or spin–orbit coupling. The free electrons' damping isn't calculated, but taken as 0.1 eV. The transitions between bands are smeared by 0.1 eV, and their lifetimes, which would smooth peaks and dips, are left out.", "A reflectance is a flat surface's at normal incidence, and the colour is that of its mirror reflection in daylight. They and ε are means over polarisations. The film is free-standing and has that mean ε, and the sunlight is AM1.5G. The sphere is far smaller than the wavelength, and a value for a range is a mean over photon energy.", "r²SCAN misplaces the f levels of La, so the transitions from or to them are unreliable.", "The lowest plasmon is taken as the first energy at which ε₁ rises through zero with an ε₂ under 2, or under 5 if that zero is sharp. The strongest peak of energy loss can lie far higher. Over 8 eV ε₁ often grazes zero, so the plasmon can be many eV wide, and another zero could have counted. Its energy hasn't been tested against measurement."], "structure": {"cell": {"a": 4.169, "b": 4.276, "c": 16.961}, "sites": [["La", "2a", 0, 0, 0], ["La", "2b", 0.5, 0, 0.2071], ["Ni", "2a", 0, 0, 0.3529], ["Pt", "2b", 0.5, 0, 0.8543], ["Si", "2a", 0, 0, 0.6401], ["Si", "2a", 0, 0, 0.7851], ["Si", "2b", 0.5, 0, 0.4213], ["Si", "2b", 0.5, 0, 0.5666]], "relaxed_in": "r²SCAN", "starting_structure": "a calculated one from the Open Quantum Materials Database"}, "values": {"unscreened_plasma_energy_of_free_electrons_eV": 3.47, "least_unscreened_plasma_energy_over_polarisations_eV": 3.3, "polarisation_of_plasmon_and_onset": "none, as they are those of the mean ε", "lowest_plasmon_eV": 15.09, "interband_onset_eV": null, "reflectance_percent": {"450 nm": 48, "550 nm": 52, "633 nm": 53, "650 nm": 54}, "permittivity_at_633_nm": {"ε1": -1.2, "ε2": 18}, "interband_ε2": {"0.5 eV": 63, "0.75 eV": 38, "1 eV": 30, "1.25 eV": 30, "1.5 eV": 25, "2 eV": 18, "3 eV": 9.6, "5 eV": 9.8}, "plasmonic_quality_−ε1/ε2_at_633_nm": 0.06, "colour_CIELAB": {"L*": 77, "a*": -1, "b*": 5, "C*": 5}, "sunlight_absorbed_by_an_opaque_piece_percent": 44, "daylight_through_a_10_nm_film_percent": 27, "width_of_hyperbolic_range_eV": 0.0, "absorption_of_a_small_sphere_in_water_um2_per_um3": {"400 to 700 nm": 19, "700 to 1350 nm": 5.5}, "mean_interband_ε2_from_800_to_2500_nm": 35}, "ground_state": {"method": "r²SCAN", "program": "dft", "energy_above_hull_meV_per_atom": 85, "magnetic_order": "none"}, "notes_on_the_results": {"notes": ["The free electrons' plasma energy is 3.47 eV (3.6 along a, 3.3 along b and 3.5 along c). The mean ε₁ first rises through zero at 1.00 eV, but with an ε₂ of 31 that is too damped to count as a plasmon. The lowest zero that is sharp, or has little loss, is the plasmon at 15.09 eV.", "The mean ε₂ of the transitions between bands is already over 1 at 0.3 eV, the lowest energy that is looked at, so no onset is given. A clear window, in which it stays under 1 just above the plasmon, is looked for only where the plasmon lies under 5 eV.", "At 633 nm, by axis, ε is −4.5 + 19i along a, 3.3 + 16i along b and −2.3 + 19i along c. Depending on the polarisation, it reflects 58% along a, 47% along b and 55% along c, a contrast of 10 points by the unrounded values.", "The absorption of a small sphere of it in water has no strong, clear peak between 0.5 and 5 eV, but rises to 46 μm² per μm³ by 5 eV. The sphere's plasmon needs ε₁ near −3.5 and a small ε₂.", "From 0.97 eV to 3.04 eV, ε₁ is negative for one polarisation and positive for another, and that is the widest of several such stretches. But to count as hyperbolic it has to be larger in size than ε₂ in both, and no such range is 0.05 eV wide. Within that stretch it comes nearest at 1.36 eV, where ε is −12 + 33i along a, 6.0 + 19i along b and −0.39 + 30i along c."]}, "run_times": {"this_property": ["r²SCAN single point with independent-particle optics (8 atoms, 384 k-points, 192-point k-mesh for the optics, 117 bands, k·p interpolation between the k-points): 2.5 min on 4 vCPUs (Intel Xeon)."]}}